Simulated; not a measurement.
{"formula": "Cr2Pd9In", "space_group": "P4/mmm", "property": "electric field gradients and quadrupole couplings", "method": {"name": "r²SCAN", "program": "our DFT code", "known_error": "In our tests on 74 crystals, none a known magnet or with a U, 83 quadrupole couplings lay typically 10% from the measured ones, but small ones can be far off, and in four salts with nearly degenerate d orbitals Fe's Mössbauer splittings were mostly 1.6 to 3 times too large."}, "notes": ["The gradients are for atoms at rest. Vzz is the tensor's principal value of largest size. A coupling is the size of eQVzz/h, for the isotope's tabulated quadrupole moment Q (Stone, IAEA, INDC(NDS)-0833, 2021). A site's number counts its element's sites in the structure's order.", "Spin–orbit coupling is left out, which can move the gradients at and beside In. In our tests it moved some heavy elements' by next to nothing, and Bi's in Bi₂Se₃ by over half.", "At Pd1, Pd2, Pd3 and Pd4, a coarser mesh of k-points may change the gradient by up to a quarter, or by 0.04 × 10²¹ V/m² where it is small.", "The gradients are those of the magnetic state, whose order, uneven filling of the orbitals or slight distortion can give a site a gradient or an asymmetry that the structure's symmetry forbids. Where it makes a site's atoms differ, the largest is given. An NQR line leaves out the hyperfine field of that order, which would split it.", "The remaining notes are on the crystal's structure and ground state.", "r²SCAN puts the magnetic metals Cr, Fe and Co too low in energy beside many of their compounds, so one that has been made can seem unstable, most of all where that element is among its competing phases.", "r²SCAN can give a metal moments that are too large, or that the real one lacks, and can choose the wrong order."], "caution": "Some of these results are doubtful; see the notes after them.", "structure": {"cell": {"a": 3.925, "c": 11.797}, "sites": [["Cr", "2g", 0, 0, 0.3373], ["Pd", "1c", 0.5, 0.5, 0], ["Pd", "2e", 0, 0.5, 0.5], ["Pd", "2h", 0.5, 0.5, 0.3374], ["Pd", "4i", 0, 0.5, 0.174], ["In", "1a", 0, 0, 0]], "relaxed_in": "r²SCAN", "starting_structure": "a calculated one from the Alexandria database"}, "values": {"sites": {"Cr": {"Vzz_1e21_V_per_m2": null}, "Pd1": {"Vzz_1e21_V_per_m2": -5.33, "asymmetry": 0.0, "isotope": "105Pd", "quadrupole_coupling_size_MHz": 85.1, "highest_NQR_line_MHz": 25.5}, "Pd2": {"Vzz_1e21_V_per_m2": -3.97, "asymmetry": 0.21, "isotope": "105Pd", "quadrupole_coupling_size_MHz": 63.4, "highest_NQR_line_MHz": 18.9}, "Pd3": {"Vzz_1e21_V_per_m2": -3.83, "asymmetry": 0.0, "isotope": "105Pd", "quadrupole_coupling_size_MHz": 61.1, "highest_NQR_line_MHz": 18.3}, "Pd4": {"Vzz_1e21_V_per_m2": -4.27, "asymmetry": 0.23, "isotope": "105Pd", "quadrupole_coupling_size_MHz": 68.2, "highest_NQR_line_MHz": 20.3}, "In": {"Vzz_1e21_V_per_m2": 0.45, "asymmetry": 0.0, "Vzz_axis": "along c", "isotope": "115In", "quadrupole_coupling_size_MHz": 8.33, "highest_NQR_line_MHz": 1.39}}}, "ground_state": {"method": "r²SCAN", "program": "our DFT code", "energy_above_hull_meV_per_atom": 10, "magnetic_order": "antiferromagnetic"}, "notes_on_the_results": {"notes": ["In 10²¹ V/m², Vzz comes out as +0.19 (asymmetry 0.00) at Cr. That isn't given as a value, since it changes much with the k-points.", "By Löwdin's projections, In's p orbital along the axis of Vzz holds 0.71 electrons, and the two across it 0.67 each on average. These counts move charge from anions to cations, so they compare only between sites with like neighbours, and to about 0.03 electron. In our tests an imbalance of under 0.2 electron followed the gradient poorly.", "The gradient at Pd1, Pd2, Pd3 and Pd4 is what is left of large parts that cancel. In our repeats of gradients over 0.3 × 10²¹ V/m² that passed our other checks, our DFT code's and VASP's sizes differed by over a quarter at 3 of 36 sites of Pd and 12 of 55 of Pt."]}, "run_times": {"this_property": ["Our DFT code, r²SCAN single point with electric field gradients, 2 runs (24 atoms, spin-polarised): 64 s (243 k-points) and 2.1 min (512 k-points) on 16 vCPUs (AMD EPYC).", "Our DFT code, r²SCAN single point (24 atoms, 243 k-points, spin-polarised): 94 s on 16 vCPUs (AMD EPYC).", "Together these used 75 vCPU-minutes."]}}